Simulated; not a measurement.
{"formula": "Ti6TaIr5", "space_group": "Immm", "property": "optical response and colour of a metal", "method": {"name": "r²SCAN", "program": "dft", "known_error": "In our tests on 21 metals, its reflectance near 633 nm missed the measured one by 4 percentage points in the median, but by 19 to 28 in copper, TiN and AuAl₂, and in an earlier test by 38 in VN."}, "notes": ["The spectrum is that of independent particles, without local fields or spin–orbit coupling. The free electrons' damping isn't calculated, but taken as 0.1 eV. The transitions between bands are smeared by 0.1 eV, and their lifetimes, which would smooth peaks and dips, are left out.", "A reflectance is a flat surface's at normal incidence, and the colour is that of its mirror reflection in daylight. They and ε are means over polarisations. The film is free-standing and has that mean ε, and the sunlight is AM1.5G. The sphere is far smaller than the wavelength, and a value for a range is a mean over photon energy. The dip is the lowest clear local minimum from 390 to 750 nm, and its place is only rough.", "The lowest plasmon is taken as the first energy at which ε₁ rises through zero with an ε₂ under 2, or under 5 if that zero is sharp. The strongest peak of energy loss can lie far higher. Over 8 eV ε₁ often grazes zero, so the plasmon can be many eV wide, and another zero could have counted. Its energy hasn't been tested against measurement."], "values": {"unscreened_plasma_energy_of_free_electrons_eV": 4.02, "least_unscreened_plasma_energy_over_polarisations_eV": 3.1, "polarisation_of_plasmon_and_onset": "along b", "lowest_plasmon_eV": 12.6, "interband_onset_eV": null, "reflectance_percent": {"450 nm": 52, "550 nm": 62, "633 nm": 63, "650 nm": 63}, "permittivity_at_633_nm": {"ε1": -0.65, "ε2": 35}, "dip_in_reflectance": {"wavelength_nm": 410, "reflectance_percent": 50}, "interband_ε2": {"0.5 eV": 49, "0.75 eV": 45, "1 eV": 50, "1.25 eV": 45, "1.5 eV": 40, "2 eV": 34, "3 eV": 18, "5 eV": 15}, "plasmonic_quality_−ε1/ε2_at_633_nm": 0.02, "colour_CIELAB": {"L*": 83, "a*": -2, "b*": 8, "C*": 8}, "sunlight_absorbed_by_an_opaque_piece_percent": 38, "daylight_through_a_10_nm_film_percent": 15, "width_of_hyperbolic_range_eV": 0.0, "absorption_of_a_small_sphere_in_water_um2_per_um3": {"400 to 700 nm": 11, "700 to 1350 nm": 3.2}, "mean_interband_ε2_from_800_to_2500_nm": 46}, "structure": {"cell": {"a": 4.317, "b": 6.471, "c": 12.962}, "sites": [["Ti", "4g", 0, 0.2488, 0], ["Ti", "8l", 0, 0.2516, 0.3326], ["Ta", "2b", 0, 0.5, 0.5], ["Ir", "2c", 0.5, 0.5, 0], ["Ir", "4i", 0, 0, 0.172], ["Ir", "4j", 0.5, 0, 0.3358]], "relaxed_in": "r²SCAN", "starting_structure": "a guess, made by putting other elements into a known structure and scaling its cell"}, "ground_state": {"method": "r²SCAN", "program": "dft", "energy_above_hull_meV_per_atom": 19, "magnetic_order": "none"}, "notes_on_the_results": {"notes": ["The free electrons' plasma energy is 4.02 eV (3.1 along a, 5.4 along b and 3.2 along c). The plasmon is given for light polarised along b, where the crystal conducts best. That polarisation's ε₁ first rises through zero at 0.91 eV, but with an ε₂ of 45 that is too damped to count as a plasmon. The lowest zero that is sharp, or has little loss, is the plasmon at 12.60 eV.", "For light polarised along b, the ε₂ of the transitions between bands is already over 1 at 0.3 eV, the lowest energy that is looked at, so no onset is given. A clear window, in which it stays under 1 just above the plasmon, is looked for only where the plasmon lies under 5 eV.", "At 633 nm, by axis, ε is 2.4 + 41i along a, −4.9 + 27i along b and 0.51 + 36i along c.", "The absorption of a small sphere of it in water has no strong, clear peak between 0.5 and 5 eV, but rises to 35 μm² per μm³ by 5 eV. The sphere's plasmon needs ε₁ near −3.5 and a small ε₂.", "From 1.03 eV to 2.02 eV, ε₁ is negative for one polarisation and positive for another, and that is the widest of several such stretches. But to count as hyperbolic it has to be larger in size than ε₂ in both, and no such range is 0.05 eV wide. Within that stretch it comes nearest at 1.81 eV, where ε is 6.0 + 41i along a, −4.5 + 31i along b and 4.4 + 38i along c."]}, "run_times": {"this_property": ["r²SCAN single point with independent-particle optics (12 atoms, 320 k-points, 160-point k-mesh for the optics, 204 bands, k·p interpolation between the k-points): 4.3 min on 4 vCPUs (Intel Xeon)."]}}